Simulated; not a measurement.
{"series": "Capture at the (-2/-3) level of Cu_Ga in zinc-blende GaAs, alone and with a neighbouring defect", "what_changes": "the neighbour", "about": "These values are gathered from the members' own records, and the series may have further members that aren't given here. A pair of members is compared in the methods that have both. The methods disagree on it if two put it in opposite orders, each by more than any stated margin, and it's otherwise too close to tell if one is within that margin. Signs are counted likewise. A percentage is null where the mean size is within the margin. Agreement between methods doesn't show that they're right.", "quantities": [{"quantity": "the level above the valence band, in eV", "methods_and_checks": ["DFT, in supercells of 120 to 224 sites, with the screened hybrid HSE06, r²SCAN with 1/ε∞ of exact exchange (DD-r²SCAN), the middle-range hybrid HISS and plain r²SCAN. Each has its own band edges and its own curves, along the line between the two charges' minima. A small v is a vacancy. HSE06's levels passed their lab check, missing 55 measured ones, mostly in Si, Ge and GaN, by 0.13 eV on average (10% of the gap), while HISS's and r²SCAN's failed it. HSE06's differences within a host missed by 0.14 eV, nearly their own mean size, its only three in oxides were about 0.4 eV too shallow, and no gate oxide or silicon nitride was checked."], "members": [{"member": "Cu_Ga–v_As", "note": "-2 is never the stable charge. Its own record has further notes. It's outside the gap in r²SCAN.", "HSE06": 1.26, "DD-r²SCAN": 1.26, "HISS": 1.51, "r²SCAN": 1.02}, {"member": "Be_Ga–Cu_Ga", "note": "Its own record has further notes.", "HSE06": 0.84, "DD-r²SCAN": 0.88, "HISS": 0.95, "r²SCAN": 0.72}, {"member": "C_As–Cu_Ga", "note": "Its own record has further notes.", "HSE06": 0.83, "DD-r²SCAN": 0.88, "HISS": 0.93, "r²SCAN": 0.71}, {"member": "Cu_Ga–Mg_Ga", "note": "Its own record has further notes.", "HSE06": 0.96, "DD-r²SCAN": 1.01, "HISS": 1.08, "r²SCAN": 0.84}, {"member": "Cu_Ga–Zn_Ga", "note": "Its own record has further notes.", "HSE06": 0.91, "DD-r²SCAN": 0.95, "HISS": 1.02, "r²SCAN": 0.79}], "agreement": {"margin": 0.03, "all methods": {"on_each_member's_sign": {"agree": 5, "disagree": 0}, "on_each_pair's_order": {"agree": 9, "disagree": 0, "too_close_to_tell": 1}}, "DD-r²SCAN against HSE06": {"on_each_member's_sign": {"agree": 5, "disagree": 0}, "on_each_pair's_order": {"agree": 9, "disagree": 0, "too_close_to_tell": 1}, "mean_difference": 0.036, "mean_absolute_difference_as_percent_of_the_mean_size": 3.8, "mean_absolute_difference_in_changes_between_members_as_percent_of_their_mean_size": 11.2}, "HISS against HSE06": {"on_each_member's_sign": {"agree": 5, "disagree": 0}, "on_each_pair's_order": {"agree": 9, "disagree": 0, "too_close_to_tell": 1}, "mean_difference": 0.138, "mean_absolute_difference_as_percent_of_the_mean_size": 14.4, "mean_absolute_difference_in_changes_between_members_as_percent_of_their_mean_size": 31.6}, "r²SCAN against HSE06": {"on_each_member's_sign": {"agree": 5, "disagree": 0}, "on_each_pair's_order": {"agree": 9, "disagree": 0, "too_close_to_tell": 1}, "mean_difference": -0.144, "mean_absolute_difference_as_percent_of_the_mean_size": 15.0, "mean_absolute_difference_in_changes_between_members_as_percent_of_their_mean_size": 24.5}}}, {"quantity": "the mean of the two charges' relaxation energies, in eV", "methods_and_checks": ["DFT, in supercells of 120 to 224 sites, with the screened hybrid HSE06, r²SCAN with 1/ε∞ of exact exchange (DD-r²SCAN), the middle-range hybrid HISS and plain r²SCAN. Each has its own band edges and its own curves, along the line between the two charges' minima. A small v is a vacancy. These missed their lab check: 20 in HSE06, mostly in GaN, were too large by 0.17 eV on average (53% of their mean), as an offset and not a factor, though changes within a host were good to 28%."], "members": [{"member": "Cu_Ga–v_As", "note": "-2 is never the stable charge. Its own record has further notes."}, {"member": "Be_Ga–Cu_Ga", "note": "Its own record has further notes."}, {"member": "C_As–Cu_Ga", "note": "Its own record has further notes."}, {"member": "Cu_Ga–Mg_Ga", "note": "Its own record has further notes."}, {"member": "Cu_Ga–Zn_Ga", "note": "Its own record has further notes."}]}, {"quantity": "the classical barrier to capturing an electron, in eV, where the level is in the gap and the curves give one under 2.5", "methods_and_checks": ["DFT, in supercells of 120 to 224 sites, with the screened hybrid HSE06, r²SCAN with 1/ε∞ of exact exchange (DD-r²SCAN), the middle-range hybrid HISS and plain r²SCAN. Each has its own band edges and its own curves, along the line between the two charges' minima. A small v is a vacancy. These missed their lab check: half of 16 in HSE06 were 0.12 to 2.3 eV where the measured activation energy is under 0.09, so a high one doesn't show that the real capture is slow."], "members": [{"member": "Cu_Ga–v_As", "note": "-2 is never the stable charge. Its own record has further notes."}, {"member": "Be_Ga–Cu_Ga", "note": "Its own record has further notes.", "r²SCAN": 0.05}, {"member": "C_As–Cu_Ga", "note": "Its own record has further notes.", "r²SCAN": 0.06}, {"member": "Cu_Ga–Mg_Ga", "note": "Its own record has further notes.", "r²SCAN": 0.0}, {"member": "Cu_Ga–Zn_Ga", "note": "Its own record has further notes.", "r²SCAN": 0.01}]}, {"quantity": "the classical barrier to capturing a hole, in eV, where the level is in the gap and the curves give one under 2.5", "methods_and_checks": ["DFT, in supercells of 120 to 224 sites, with the screened hybrid HSE06, r²SCAN with 1/ε∞ of exact exchange (DD-r²SCAN), the middle-range hybrid HISS and plain r²SCAN. Each has its own band edges and its own curves, along the line between the two charges' minima. A small v is a vacancy. These missed their lab check: half of 16 in HSE06 were 0.12 to 2.3 eV where the measured activation energy is under 0.09, so a high one doesn't show that the real capture is slow."], "members": [{"member": "Cu_Ga–v_As", "note": "-2 is never the stable charge. Its own record has further notes. HSE06's is not found, as too few points count. In HSE06 the carrier moves to other atoms on the way to the valence band, and the curves follow it."}, {"member": "Be_Ga–Cu_Ga", "note": "Its own record has further notes. HSE06's, DD-r²SCAN's, HISS's and r²SCAN's rest on an extended curve."}, {"member": "C_As–Cu_Ga", "note": "Its own record has further notes. HSE06's is 1.1 to 1.8, by where the extension begins. DD-r²SCAN's and r²SCAN's rest on an extended curve."}, {"member": "Cu_Ga–Mg_Ga", "note": "Its own record has further notes. HSE06's is 1.5 to 2.4, by where the extension begins. HISS's rests on an extended curve."}, {"member": "Cu_Ga–Zn_Ga", "note": "Its own record has further notes. HSE06's, DD-r²SCAN's, HISS's and r²SCAN's rest on an extended curve."}]}]}